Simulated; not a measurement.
{"formula": "Bi2Mg4O9", "space_group": "P-3c1", "property": "point defect", "of": {"defect": "W on Bi's site"}, "method": {"name": "DD-RSH-CAM supercell at one k-point, with the atoms held where r²SCAN left them after a search in PBEsol, and corrected for its size", "program": "VASP 6.6.1, with our DFT code for the band gap and the permittivities, and pydefect 0.10.1 for the correction", "known_error": "Seventeen donors' levels were 0.19 eV from measured ones on average, but the six deeper than 0.1 eV were 0.4 off and the worst 1.7."}, "notes": ["Charges from +1 to −1 were calculated, in a supercell of 120 atoms whose images lie 10.6 Å apart. There, at one mean-value k-point, away from Γ, VASP relaxed ten defect structures with PBEsol, and then, with r²SCAN, the best at each charge that the defect held. A relaxation stops, often at its first step in the second functional, once it is predicted to gain under 4 meV more in the first or 8 meV in the second, and that gain is counted. One that runs out of steps may have up to 50 meV left. The size correction (after Kumagai and Oba) uses a static permittivity of 9.8 to 13.7 by axis.", "Only the nearest neighbours are listed, so longer bonds may be left out.", "In our tests on nine oxides of Zn, Cd or main-group metals, DD-RSH-CAM's gap was always wider than the measured one, by 0.7 eV on average. So this gap may be too wide, and levels may lie nearer one edge or both than is given.", "Spin–orbit coupling is left out, though it is strong in the 5d shell of W, so any level or spin that involves that shell is less sure.", "The remaining notes are on the crystal's structure and ground state.", "The gap in r²SCAN is typically 20 to 30% too narrow, by our tests."], "caution": "Some of these results are doubtful; see the notes after them.", "values": {"host_band_gap_eV": 4.0, "stable_charges": [1, 0], "further_charges_may_be_stable": true, "transition_levels": [{"charges": "+1/0", "above_valence_band_eV": null, "below_conduction_band_eV": null}]}, "structure": {"cell": {"a": 5.287, "c": 14.23}, "sites": [["Bi", "4c", 0, 0, 0.1406], ["Mg", "4d", "1/3", "2/3", 0.0166], ["Mg", "4d", "1/3", "2/3", 0.3124], ["O", "6f", 0.2966, 0, 0.25], ["O", "12g", 0.0298, 0.3704, 0.9163]], "relaxed_in": "r²SCAN", "starting_structure": "a calculated one from the Alexandria database"}, "ground_state": {"method": "r²SCAN", "program": "our DFT code", "energy_above_hull_meV_per_atom": 0, "magnetic_order": "none"}, "notes_on_the_results": {"notes": ["VASP then ran DD-RSH-CAM on two of the defect's structures and on the perfect cell, with the atoms held. Those are the states that were stable in r²SCAN or might become so, with any other spin that lay lowest in PBEsol but that neither of the two could hold, and the hybrid hasn't tested any other charge. The valence-band top is the perfect cell's highest level, moved by r²SCAN's step from its k-point to the true top, and the gap of 4.0 eV is DD-RSH-CAM's by our DFT code. These values leave out spin–orbit coupling, which widens the ground state's gap by 0.04 eV. DD-RSH-CAM's share of exact exchange falls from 100% at short range to 23% at long range, which is the inverse of the crystal's electronic permittivity, and is half way between at 0.4 Å.", "As the Fermi level rises through the gap, the defect's charge goes from +1 to 0. (+1/0) isn't settled: at a charge of 0, the search for a trapped electron found only one that has at most a quarter of its orbital on any one atom, and whose depth this method can't give. Such a carrier can still be a small polaron that one atom shares with its neighbours. By r²SCAN or r²SCAN+rVV10, with the self-interaction taken out, most that we examined had over two thirds of their orbital on seven atoms. It isn't known whether the defect can turn negative.", "Counting from the valence-band top, the study from r²SCAN's energies, in HSE06's gap of 2.8 eV, has (+1/0) not settled.", "At a charge of +1, it has 6 O at 1.82 to 2.10 Å, where Bi had 6 O at 2.05 to 2.21 Å.", "In DD-RSH-CAM some of the charge is in a band at a charge of 0, so that state is left out.", "Where W has a partly filled d or f shell, its levels are less sure, since its structures and spins come from semilocal functionals, and a hybrid too can misplace such a shell. At a charge of −1 the extra electrons spread widely from each of the search's usual starting structures that settled in PBEsol, whose conduction band lies too low. So four distorted starting structures were relaxed again at a k-point where that band lies 0.49 eV higher. None gave a settled structure with those electrons localised in the gap. A DX centre isn't ruled out.", "These further numbers aren't settled. A state at a charge of 0 isn't counted, since some of the charge is in a band. If it is counted, then by DD-RSH-CAM's own states, at +1 and 0, (+1/0) lies 0.08 eV inside the conduction band. The energy of an electron in a wide orbital depends on the cell. At its one k-point, the perfect crystal's lowest empty level lies 0.39 eV above the conduction-band bottom, and the electron gains up to 0.37 eV by exchange with itself."]}, "run_times": {"this_property": ["Our DFT code, r²SCAN DFPT permittivity and Born charges with their ground state (30 atoms, 50 k-points, further k-points of its own for the field's response): 38 s on 16 vCPUs (AMD EPYC).", "Our DFT code, RPA@r²SCAN dielectric matrix at one q-point with its ground state (30 atoms, 4 k-points, 1,437 empty bands, 150 eV screening cutoff): 47 s on 16 vCPUs (AMD EPYC).", "Our DFT code, DD-RSH-CAM single point (30 atoms, 36 k-points): 70 s on 16 vCPUs (AMD EPYC).", "Our DFT code, DD-RSH-CAM's screened stand-in single point with band energies (30 atoms, 36 k-points, bands at 1 k-point): 75 s on 16 vCPUs (AMD EPYC).", "Our DFT code, HSE06 single point with band energies (30 atoms, 36 k-points, bands at 1 k-point): 78 s on 16 vCPUs (AMD EPYC).", "Our DFT code, r²SCAN single point with band energies (30 atoms, 72 k-points, bands at 4 k-points): 20 s on 4 vCPUs (AMD EPYC).", "Our DFT code, r²SCAN DFPT Γ-point phonons, permittivity and Born charges with their ground state (30 atoms, 50 k-points, further k-points of its own for the field's response): 2.0 min on 16 vCPUs (AMD EPYC).", "pydefect, finite-size charge corrections, 13 runs: 2 to 4 s each on 4 vCPUs, summing to 35 s.", "Its runs, timed or not, include those on the perfect crystal, and the semilocal search for the defect's structures."]}}